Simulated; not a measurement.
{"formula": "BaPd3P", "space_group": "P4/nmm", "property": "relaxed structure and formation energy", "method": {"name": "r²SCAN", "program": "dft", "known_error": "On compounds other than oxides and halides in our tests, it missed measured formation enthalpies by 0.06 eV per atom and volumes by 1.6% on average. Its competing phases and elements may have used any of our builds. Put on one zero, their energies agreed within 0.13 meV per atom in nine of ten, but about one magnetic run in fifty ended in another state."}, "notes": ["A learned potential took the relaxation's first steps, and DFT finished it. No distortion of lower symmetry was looked for, except any that an order of spins or orbitals brings, so the crystal may be unstable against one.", "The hull is built from a list of measured and predicted phases of these elements, in the same method. Most of those were relaxed by a learned potential and then loosely by DFT, which in a few left the potential's cell as it was.", "In our tests the cohesive energies of 22 transition metals missed by 0.4 eV per atom on average, and a compound carries its elements' errors in proportion.", "The states at the Fermi level are averaged over about 0.1 eV.", "A label such as Pd1 counts that element's sites, in the structure's order.", "The formation energy is relative to bcc Ba, fcc Pd (ferromagnetic in r²SCAN, unlike the real metal; the moments lower that metal by about 10 meV per Pd atom) and black P (measured enthalpies usually start from red P or else from white P, which lies higher)."], "values": {"formation_energy_eV_per_atom": -0.805, "energy_above_hull_meV_per_atom": 32, "cohesive_energy_eV_per_atom": 4.35, "band_gap_eV": 0.0, "states_at_fermi_level_per_eV_per_atom": 0.49, "unenhanced_sommerfeld_coefficient_mJ_per_K2_per_mol_of_atoms": 1.16, "density_g_per_cm3": 8.22, "volume_Å3_per_atom": 19.7, "magnetic_order": "none", "dimensions_of_bonding": 3, "is_polar": false, "nearest_neighbours_Å": {"Pd–P": 2.37, "Ba–Pd": 3.15}, "neighbours": {"Ba": "12 Pd (4 at 3.15 and 8 at 3.41 Å) and 4 P at 3.44 Å", "Pd1": "1 P at 2.37 Å, 4 Pd at 2.85 Å and 4 Ba at 3.15 Å [1 more P at 2.92 Å]", "Pd2": "2 P at 2.41 Å (180° apart), 6 Pd (2 at 2.85 and 4 at 3.05 Å) and 4 Ba at 3.41 Å", "P": "5 Pd (1 at 2.37 and 4 at 2.41 Å) and 4 Ba at 3.44 Å"}, "lowest_mixture_of_other_formulas": [{"formula": "Ba2Pd8P", "space_group": "Amm2", "share_of_atoms": 0.44, "formation_energy_eV_per_atom": -0.593, "structure_is_by_analogy": true}, {"formula": "BaPd5P2", "space_group": "Immm", "share_of_atoms": 0.32, "formation_energy_eV_per_atom": -0.71, "structure_is_from": "OQMD"}, {"formula": "BaPdP", "space_group": "P2_1/c", "share_of_atoms": 0.24, "formation_energy_eV_per_atom": -1.107, "structure_is_from": "the Materials Project"}], "energy_above_that_mixture_meV_per_atom": -51}, "structure": {"origin_choice": 2, "cell": {"a": 6.107, "c": 5.282}, "sites": [["Ba", "2a", 0.75, 0.25, 0], ["Pd", "2c", 0.25, 0.25, 0.1491], ["Pd", "4e", 0, 0, 0.5], ["P", "2c", 0.25, 0.25, 0.701]], "relaxed_in": "r²SCAN", "before_relaxation": {"source": "a calculated one, made by putting other elements into a structure from the Materials Project or the Crystallography Open Database and relaxing it with the learned potential PET-OMat", "space_group": "P4/nmm", "origin_choice": 2, "cell": {"a": 6.306, "c": 5.117}, "sites": [["Ba", "2a", 0.75, 0.25, 0], ["Pd", "2c", 0.25, 0.25, 0.1501], ["Pd", "4e", 0, 0, 0.5], ["P", "2c", 0.25, 0.25, 0.6878]]}}, "notes_on_the_results": {"notes": ["Through its 4 P, Ba shares edges with 4 Ba, and corners with 4 Ba (Ba–P–Ba 125°). That count leaves out Pd.", "The crystal lies 32 meV per atom above another structure of this formula, one from OQMD in space group I4_1md. That structure has a formation energy of −0.837 eV per atom and 19.9 Å³ per atom, and is listed with 40 atoms in its primitive cell. On its own mesh of k-points, that structure's gap is zero in r²SCAN.", "No lower state came from starting with parallel or opposed spins."]}, "run_times": {"relaxation_and_ground_state": ["The learned potential PET-MAD, first guess at the structure, which DFT may not use (10 atoms): 14 s on 4 vCPUs (AMD EPYC).", "r²SCAN single point, 9 runs (10 atoms): from 10 s (200 k-points, light settings) to 29 s (160 k-points, spin-polarised, light settings) on 4 vCPUs (Intel Xeon), summing to 2.2 min.", "r²SCAN single point, 4 runs (spin-polarised, light settings): from 11 s (20 atoms, 100 k-points) to 18 s (10 atoms, 160 k-points) on 16 vCPUs (Intel Xeon), summing to 57 s.", "r²SCAN relaxation (10 atoms, 180 k-points, 6 steps): 22 s on 4 vCPUs (Intel Xeon).", "r²SCAN single point with band energies (10 atoms, 250 k-points, bands at 115 k-points): 11 s on 16 vCPUs (Intel Xeon).", "Together these used 30 vCPU-minutes."]}}